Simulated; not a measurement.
{"formula": "ScN", "space_group": "Fm-3m", "property": "relaxed structure and ground state", "method": {"name": "optB88-vdW", "program": "VASP 6.6.1", "in_general": "The crystal is relaxed with density functional theory in VASP, a plane-wave PAW code, using optB88-vdW, a nonlocal van der Waals functional, with spin. DFT starts from a learned potential's guess (PET-MAD or PET-OMat) where that lies near the starting structure, and from the starting structure too where the guess goes far. A few collinear magnetic orders are tried wherever a moment survives, and the relaxation keeps the starting symmetry unless such an order lowers it. All this is at 0 K, for perfectly ordered crystals, without zero-point energy, spin–orbit coupling or a Hubbard U. VASP gives the energies, forces and stresses, and our own optimiser moves the atoms and the cell, with the stress corrected for the finite cutoff."}, "structure": {"cell": {"a": 4.5}, "sites": [["Sc", "4a", 0, 0, 0], ["N", "4b", 0.5, 0.5, 0.5]], "relaxed_in": "optB88-vdW", "starting_structure": "a measured one from the Crystallography Open Database", "before_relaxation": {"space_group": "Fm-3m", "cell": {"a": 4.5}, "sites": [["Sc", "4a", 0, 0, 0], ["N", "4b", 0.5, 0.5, 0.5]]}}, "values": {"volume_Å3_per_atom": 11.39, "density_g_per_cm3": 4.3, "formation_energy_eV_per_atom": -2.188, "band_gap_eV": 0.0, "magnetic_order": "none"}, "measured": ["Measured at an unlisted temperature: a = 4.500 Å (Schuster and Bauer, Journal of the Less-Common Metals 109, 345, 1985; COD 1539297). The relaxed volume is the same."], "notes_on_the_results": {"notes": ["Relaxed ScN: space group Fm-3m, 2 atoms in the primitive cell, 11.39 Å³ per atom, 4.30 g/cm³", "Neighbours: Sc has 6 N at 2.25 Å and 12 Sc at 3.18 Å [ScN₆ octahedron]. N has 6 Sc at 2.25 Å.", "Formation energy: −2.188 eV per atom, from hcp Sc (space group P6_3/mmc) and N₂ molecules.", "Magnetism: no moments. No lower state came from starting with parallel spins.", "Band gap (optB88-vdW): none, or under 0.05 eV, as the valence and conduction bands touch or nearly do. They are at most 0.03 eV apart, and the search goes no further. The density of states at the Fermi level, averaged over about 0.1 eV, is under 0.02 per eV per atom."]}, "run_times": {"this_calculation": ["VASP, optB88-vdW single point, 3 runs (2 atoms, light settings): from 11 s (12×12×12 k-mesh) to 45 s (6×6×6 k-mesh, spin-polarised) on 16 vCPUs (AMD EPYC), summing to 77 s.", "The learned potential PET-OMat, finite-difference Hessian to precondition DFT's relaxation, 2 runs (2 atoms): 7 s each on 4 vCPUs (Intel Xeon).", "VASP, optB88-vdW relaxation, 2 runs (2 atoms, 3 steps): 36 s (2,000 k-points) and 46 s (17×17×17 k-mesh) on 16 vCPUs (AMD EPYC).", "VASP, optB88-vdW single point with band energies (2 atoms, 12×12×12 k-mesh, bands at 695 k-points): 48 s on 16 vCPUs (AMD EPYC).", "Together these used 56 vCPU-minutes."]}}